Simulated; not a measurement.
{"title": "SF₄ breaking its S–F bond, on bare α-Al₂O₃(0001)", "sort": "an etchant's dissociation", "process": "chemical etching, by neutral molecules or atoms in a vacuum, with no ions, light or solvent", "equation": "the surface + SF₄(g) → F (on 1 Al) + SF₃ (near the surface, with no covalent bond to it), where the SF₃ is held as a cation, with a Bader charge of +0.6", "notation": "A star marks an atom that is bound to the rest of the solid, a dot a dangling bond, and (g) one molecule or atom in the gas.", "surface": "bare α-Al₂O₃(0001).", "molecules": ["SF₄, sulfur tetrafluoride"], "series": [{"series": "A molecule breaks one of its bonds on a bare surface (the surface: bare α-Al₂O₃(0001))", "what_changes": "the etchant", "here": "SF₄"}, {"series": "A molecule breaks one of its bonds on a bare surface (the etchant: SF₄)", "what_changes": "the surface and its site", "here": "bare α-Al₂O₃(0001)"}], "method": {"slab": "The slab was cut from the bulk crystal, with 4 Al–O₃–Al layers, of which the lowest is held. Its back is bare and relaxed. For this record DFT relaxed all but the 35 held atoms of the slab's 140 (Al₅₆O₈₄), in a periodic cell of 12.58 by 12.58 Å at 120° (1.37 nm²) that is 25 Å high. The cell's sides and the held atoms' places were set beforehand, with our DFT code, another plane-wave PAW code.", "dft": "Plane-wave PAW DFT in VASP 6.6.1, with a cutoff of 500 eV, the Γ point alone, Gaussian smearing of 0.01 eV and a dipole correction. Each gas is one molecule in a box, at the same cutoff. The PAW datasets are VASP's Al, F_GW_new, O_GW_new and S_h, whose projectors are applied in real space on slabs. Structures were converged on r²SCAN+rVV10's own forces, to 0.03 eV/Å unless a doubt says otherwise, by our optimiser, in which a learned potential only chooses the next point. Each energy is then a single point from a fresh start, with its total moment held at a whole number. Where a closed shell on a slab had orbitals that polarise easily, or a narrow gap, a start with opposed moments was tried too, and a triplet if that won, if the gap was narrow or, in r²SCAN+rVV10, if one atom had filled and empty levels close together. A molecule with a small gap was tried at other total moments. Other methods began from r²SCAN+rVV10's moments, and on a slab kept an open shell's total. The lowest state is given, and that search can miss a lower one. The values in HSE06-D3(BJ), rev-vdW-DF2 and RPBE are such single points on r²SCAN+rVV10's structures, and not those methods' own minima or saddles. RPBE has no dispersion term, so can put a state that dispersion binds, as it does a large adsorbed molecule, far too high. The values on a finer k-mesh are single points on the same structures. Short launches in RPBE start each run, seed its spins, and print the charges of r²SCAN+rVV10's orbitals, which they then hold still. Their energies and forces, of which VASP can warn, aren't used. HSE06's exact exchange is on VASP's coarser grid (PRECFOCK = Fast), which by an estimate puts about 1% of such cases off by 0.02 to 0.05 eV, or over 10% of a small value.", "search": "Paths were searched with the potential PET-MAD (PET-MAD-S 1.6, learned from r²SCAN without spin), with D3(BJ) added. From 4 choices of reacting atoms it relaxed 112 poses with the bonds half made, tried to climb from 18 of them to saddles, and drove the bonds from 10 other starts, and found 8 paths, repeats included. 4 of the lowest paths were then tried in DFT. The record gives one that runs downhill from the gas if there is one, and otherwise the lowest, preferring those without side reactions. Each saddle has a negative curvature in DFT, and was followed down on both sides. A lower path, or another reaction altogether, may exist. Any barrier between the gas and the path's start wasn't searched for in DFT. Beside those counts, a second search from 37 new starts, with another learned potential, offered DFT two further paths. The lowest product was sought from poses of the whole gas, and then by 201 relaxations in another learned potential, with the fragments set down at random sites or as in like cases' products. DFT relaxed 4 of the forms that those searches gave. The times that are listed leave out those searches' runs on the potentials.", "zero_point_terms": "They are harmonic, from the vibrations of 13 atoms at and around the reacting bonds, with all the others held. DFT's are from central differences of 0.03 Å, which soften the turning of an X–H, so that a free H₂'s or HF's reads up to about 200i cm⁻¹. "}, "known_errors": ["This sort of step hasn't been checked against measurements. Where 17 saddles from the same search were set against experiments, mostly for small molecules on silicon and metals, r²SCAN+rVV10's energy from the gas was off by 0.38 eV on average (70% of their mean size), and too low in 16. These checks, and any counts of repeated searches, are from calculations in our DFT code, another code. The quickest 26 of 28 steps that were searched afresh in both codes had the same sort of outcome, though in one a search found only a part of the path. Their r²SCAN+rVV10 barriers and other energies differed by a mean 0.018 eV (under 2%), and by at most 0.05 eV but for two reaction energies (0.13 and 0.28 eV), whose searches probably found different products. The other 2 weren't compared.", "In a random 44 steps with a whole barrier, a harder search from another seed moved that by a mean 0.04 eV (3%), and lowered no highest saddle by over 0.05 eV, but in two it found only a barrier 0.3 or 0.5 eV (5 or 48%) higher. Of eight with a partial or stray path, it lowered one by 1.05 eV (75% of those barriers' mean). Of 11 with no barrier, it gave a saddle in one. ", "Energies are electronic ones, extrapolated to no smearing, with no zero-point, thermal or entropy terms and no spin–orbit coupling. They hold for this slab and coverage, and the slab's size wasn't varied for this case.", "The usual search tries only some starts, at nearby pairs of sites, so for a dissociation it can miss a much easier route, such as an attack from another side or by a farther atom."], "reacting_bonds": {"mechanism_searched": "One S–F bond parts. The halves were drawn towards open atoms of the surface, but are free to end anywhere, or to part further.", "site_and_mechanism": "with F drawn to Al and S to O", "bonds_to_break": ["F144–S141"], "pairs_that_the_search_drew_together": ["Al134–F144", "O118–S141"]}, "outcome": "One saddle was found on the path. The lowest product found with no other bond of the gas parted is F (on 1 Al) + SF₃ (on 1 O).", "values": [{"quantity": "barrier", "definition": "The energy of the saddle less that of the path's start.", "eV": {"r²SCAN+rVV10": 0.13, "HSE06-D3(BJ)": -0.03, "rev-vdW-DF2": 0.16, "RPBE": 0.06, "r²SCAN+rVV10 on a finer k-mesh": 0.13}, "agreement": "The slab's 3 methods with dispersion lie on both sides of zero, and span 0.19 eV, or 146% of r²SCAN+rVV10's value.", "zero_point_term_to_add_eV": {"r²SCAN+rVV10": 0.0}}, {"quantity": "saddle's energy from the gas", "definition": "The energy of the saddle less that of the reactants apart. It's negative where the saddle lies below the gas's level.", "eV": {"r²SCAN+rVV10": -1.83, "HSE06-D3(BJ)": -1.62, "rev-vdW-DF2": -1.67, "RPBE": -0.77, "r²SCAN+rVV10 on a finer k-mesh": -1.83}, "agreement": "The slab's 3 methods with dispersion agree on the sign, and span 0.21 eV, or 11% of r²SCAN+rVV10's value. RPBE, without dispersion, has the same sign as r²SCAN+rVV10.", "zero_point_term_to_add_eV": {"r²SCAN+rVV10": 0.02}}, {"quantity": "reverse barrier", "definition": "The energy of the saddle less that of the path's end.", "eV": {"r²SCAN+rVV10": 0.16, "HSE06-D3(BJ)": 0.23, "rev-vdW-DF2": 0.1, "RPBE": 0.16, "r²SCAN+rVV10 on a finer k-mesh": 0.16}, "agreement": "The slab's 3 methods with dispersion span 0.13 eV, or 81% of r²SCAN+rVV10's value.", "zero_point_term_to_add_eV": {"r²SCAN+rVV10": -0.01}}, {"quantity": "reaction energy", "definition": "The energy of the path's end less that of the reactants apart. It's negative where the step releases energy. The product is the minimum in which this path ends, and may not be the lowest.", "eV": {"r²SCAN+rVV10": -1.99, "HSE06-D3(BJ)": -1.85, "rev-vdW-DF2": -1.77, "RPBE": -0.93, "r²SCAN+rVV10 on a finer k-mesh": -1.99}, "agreement": "The slab's 3 methods with dispersion agree on the sign, and span 0.22 eV, or 11% of r²SCAN+rVV10's value. RPBE, without dispersion, has the same sign as r²SCAN+rVV10.", "zero_point_term_to_add_eV": {"r²SCAN+rVV10": 0.03}}, {"quantity": "reaction energy to the lowest product found", "definition": "The energy of the same bond's splitting, to the lowest product of a separate search over sites and conformers, which a learned potential proposed and DFT relaxed. No path to that product was calculated. This case's series take this value. In it S141 is bonded to F144, F145, F143 and O118; F142 is bonded to Al134.", "eV": {"r²SCAN+rVV10": -2.08, "HSE06-D3(BJ)": -1.93, "rev-vdW-DF2": -1.87, "RPBE": -1.0, "r²SCAN+rVV10 on a finer k-mesh": -2.08}, "agreement": "The slab's 3 methods with dispersion agree on the sign, and span 0.21 eV, or 10% of r²SCAN+rVV10's value. RPBE, without dispersion, has the same sign as r²SCAN+rVV10."}], "rate_constants": {"about": "log₁₀ of rates in s⁻¹ over one saddle at one site, by harmonic transition-state theory. Each takes its method's energies, and r²SCAN+rVV10's quantum vibrations of the atoms that the zero-point terms cover, with those under 50 cm⁻¹ raised to that. The spread is that of the methods with dispersion. It isn't the whole error, since tunnelling, other paths, anharmonic motion and the other atoms' entropy are left out. None is given where a barrier is too low for the theory, or from a molecule that the method binds by under 3kT. They haven't been checked against measurements, and aren't rates of growth or etching.", "tables": [{"of": "From the path's start over the saddle. The molecule can desorb instead, so this doesn't rank gases by how readily they react.", "rates": [{"celsius": 25, "log10_per_second": {"r²SCAN+rVV10": 10.8, "HSE06-D3(BJ)": null, "rev-vdW-DF2": 10.3, "RPBE": null}}, {"celsius": 250, "log10_per_second": {"r²SCAN+rVV10": 11.8, "HSE06-D3(BJ)": null, "rev-vdW-DF2": 11.5, "RPBE": null}}, {"celsius": 600, "log10_per_second": {"r²SCAN+rVV10": 12.3, "HSE06-D3(BJ)": null, "rev-vdW-DF2": 12.1, "RPBE": null}}]}, {"of": "Backwards from the path's end over the saddle.", "rates": [{"celsius": 25, "log10_per_second": {"r²SCAN+rVV10": 9.9, "HSE06-D3(BJ)": 8.8, "rev-vdW-DF2": 11.0, "RPBE": 10.0}, "spread_in_decades": 2.2}, {"celsius": 250, "log10_per_second": {"r²SCAN+rVV10": 11.1, "HSE06-D3(BJ)": 10.4, "rev-vdW-DF2": 11.7, "RPBE": 11.1}, "spread_in_decades": 1.3}, {"celsius": 600, "log10_per_second": {"r²SCAN+rVV10": 11.7, "HSE06-D3(BJ)": 11.3, "rev-vdW-DF2": 12.1, "RPBE": 11.7}, "spread_in_decades": 0.8}]}]}, "notes": ["In the potential, 7 of the 8 paths that were found reached the product with no saddle."], "states": {"about": "All of these are r²SCAN+rVV10's, unless a key names another method. An atom's number is its place in the cell, and a bonded neighbour is any atom within about 1.3 times the sum of the covalent radii, which at a saddle can be a mere contact. Energies count from the surface before the step, with any arriving gas far away. An imaginary wavenumber is from DFT's curvature along a direction that the optimiser's model gave, so its size is roughly a lower limit. A slab's gap and edges are those of the whole thin slab at its k-points, surface states and underside included, so they aren't the material's own. Where a molecule has no bound empty level, its LUMO is a state of its box. The dipole is the whole cell's, and is positive where its positive end is on top. Bader's charges are from VASP's smooth valence density, in basins that critic2 found, and in tests lay up to 0.23 e from those of our DFT code (about 6% of Si's, and 10% of H's). ", "in_order": [{"state": "the surface before the step", "is": "a minimum", "bonded_neighbours_Å": {"O118": "Al139 1.69, Al107 1.80, Al104 1.89", "Al134": "O121 1.69, O113 1.69, O132 1.69, Al71 3.17"}, "bader_charges_e": {"O118": -1.65, "Al134": 2.45}, "gap_eV": {"r²SCAN+rVV10": 5.36, "HSE06-D3(BJ)": 6.16}, "band_edges_from_the_vacuum_eV": {"r²SCAN+rVV10": {"highest_filled": -6.7, "lowest_empty": -1.34}, "HSE06-D3(BJ)": {"highest_filled": -7.44, "lowest_empty": -1.28}}, "dipole_e_Å": -0.02}, {"state": "the arriving gas", "is": "a molecule of SF₄", "lengths_Å": {"F144–S141": 1.67}, "bonded_neighbours_Å": {"S141": "F142 1.56, F143 1.56, F144 1.67, F145 1.67", "F144": "S141 1.67"}, "bader_charges_e": {"S141": 2.6, "F144": -0.65}, "homo_lumo_gap_eV": {"r²SCAN+rVV10": 5.7, "HSE06-D3(BJ)": 7.05}}, {"state": "the path's start", "is": "a minimum", "energy_eV": -1.96, "lengths_Å": {"F144–S141": 2.02, "Al134–F144": 1.8, "O118–S141": 2.07}, "bonded_neighbours_Å": {"O118": "Al139 1.78, Al107 1.89, Al104 2.05, S141 2.07", "Al134": "O113 1.71, O121 1.73, O132 1.73, F144 1.80", "S141": "F143 1.53, F142 1.60, F145 1.82, F144 2.02, O118 2.07, Al139 2.87", "F144": "Al134 1.80, S141 2.02"}, "bader_charges_e": {"O118": -1.45, "Al134": 2.48, "S141": 2.36, "F144": -0.71, "sum over the atoms from the gas": -0.28}, "gap_eV": {"r²SCAN+rVV10": 2.55, "HSE06-D3(BJ)": 3.75}, "dipole_e_Å": 0.04, "other_bonds_since_the_reactants": "Al139–S141 and Al139–F145 formed"}, {"state": "the saddle", "is": "a saddle", "energy_eV": -1.83, "lengths_Å": {"F144–S141": 2.25, "Al134–F144": 1.74, "O118–S141": 2.14}, "bonded_neighbours_Å": {"O118": "Al139 1.74, Al107 1.87, Al104 2.02", "Al134": "O113 1.72, O121 1.74, O132 1.74, F144 1.74", "S141": "F143 1.53, F142 1.59, F145 1.62", "F144": "Al134 1.74"}, "bader_charges_e": {"O118": -1.5, "Al134": 2.49, "S141": 2.51, "F144": -0.79, "sum over the atoms from the gas": -0.22}, "gap_eV": {"r²SCAN+rVV10": 3.28, "HSE06-D3(BJ)": 4.52}, "dipole_e_Å": -0.07, "other_bonds_since_the_reactants": "Al139–F145 formed"}, {"state": "the path's end", "is": "a minimum", "energy_eV": -1.99, "lengths_Å": {"F144–S141": 2.45, "Al134–F144": 1.7, "O118–S141": 2.13}, "bonded_neighbours_Å": {"O118": "Al139 1.79, Al107 1.85, Al104 1.97", "Al134": "F144 1.70, O113 1.73, O121 1.75, O132 1.75", "S141": "F143 1.53, F145 1.56, F142 1.60", "F144": "Al134 1.70"}, "bader_charges_e": {"O118": -1.5, "Al134": 2.49, "S141": 2.56, "F144": -0.82, "sum over the atoms from the gas": -0.2}, "gap_eV": {"r²SCAN+rVV10": 3.87, "HSE06-D3(BJ)": 5.13}, "dipole_e_Å": -0.34, "other_bonds_since_the_reactants": "O83–Al139, O90–Al139 and O98–Al139 formed"}]}, "structures": {"about": "Positions in Å of the reacting groups and the atoms that hold them, with the vacuum along +z. The minima and saddles are r²SCAN+rVV10's. The slab is periodic in its plane, so two bonded atoms may be printed a cell apart.", "the path's start": "Al104 -1.77 2.04 11.41; Al107 -0.88 4.67 11.70; O113 2.45 2.01 12.62; O118 -2.01 3.58 12.74; O121 0.61 4.22 12.57; O132 -0.38 1.57 12.54; Al134 0.91 2.59 13.07; Al139 -3.65 4.20 13.03; S141 -1.40 3.66 14.72; F142 -1.31 3.84 16.31; F143 -1.90 2.23 14.87; F144 0.42 2.79 14.79; F145 -3.12 4.23 14.82", "the saddle": "Al104 -1.75 2.04 11.43; Al107 -0.85 4.66 11.72; O113 2.45 2.01 12.60; O118 -2.01 3.58 12.72; O121 0.63 4.21 12.57; O132 -0.37 1.57 12.55; Al134 0.92 2.59 13.14; Al139 -3.64 4.18 12.64; S141 -1.44 3.73 14.78; F142 -1.23 3.92 16.34; F143 -1.91 2.28 14.94; F144 0.57 2.72 14.84; F145 -2.94 4.33 14.90", "the path's end": "Al104 -1.73 2.05 11.48; Al107 -0.84 4.66 11.74; O113 2.44 2.01 12.60; O118 -2.04 3.59 12.67; O121 0.64 4.20 12.57; O132 -0.36 1.57 12.57; Al134 0.92 2.59 13.19; Al139 -3.63 4.16 12.09; S141 -1.57 3.80 14.74; F142 -1.31 4.00 16.30; F143 -2.01 2.35 14.92; F144 0.62 2.71 14.87; F145 -2.98 4.44 14.86"}, "run_times": ["search for the step's paths with the learned potential PET-MAD and D3(BJ) (145 atoms): 1,966 s on 16 vCPUs (AMD EPYC).", "starts for a second search with the learned potential PET-MAD and D3(BJ) (145 atoms): 415 s on 8 vCPUs (AMD EPYC).", "searches for saddles and their ends with a learned potential, and not DFT (145 atoms): 95 s on one shared H100.", "single points on a second search's paths with the learned potential PET-MAD and D3(BJ) (145 atoms): 146 s on 4 vCPUs (Intel Xeon).", "r²SCAN+rVV10 relaxation in VASP, with the learned potential PET-MAD choosing the steps, 6 runs (140 to 145 atoms): 387 to 1,077 s each on 32 vCPUs (AMD EPYC, Intel Xeon).", "r²SCAN+rVV10 single point in VASP, after a rough start in RPBE, 14 runs (140 to 145 atoms): 275 to 686 s each on 32 vCPUs (AMD EPYC, Intel Xeon).", "r²SCAN+rVV10 relaxation of a molecule in VASP, with the learned potential PET-MAD choosing the steps (5 atoms): 310 s on 8 vCPUs (AMD EPYC).", "r²SCAN+rVV10 single point of a molecule in VASP, after a rough start in RPBE, 2 runs (5 atoms): 54 to 101 s each on 8 vCPUs (AMD EPYC).", "r²SCAN+rVV10 search for saddles and their ends in VASP, with the learned potential PET-MAD choosing the steps (145 atoms): 16,784 s on 32 vCPUs (AMD EPYC).", "rev-vdW-DF2 single point in VASP, after a rough start in RPBE, 5 runs (140 to 145 atoms): 212 to 306 s each on 16 vCPUs (AMD EPYC, Intel Xeon).", "RPBE single point in VASP, after a rough start in RPBE, 5 runs (140 to 145 atoms): 173 to 243 s each on 16 vCPUs (AMD EPYC, Intel Xeon).", "HSE06-D3(BJ) single point in VASP, after a rough start in RPBE, 5 runs (140 to 145 atoms): 676 to 854 s each on 32 vCPUs (AMD EPYC, Intel Xeon).", "rev-vdW-DF2 single point of a molecule in VASP, after a rough start in RPBE (5 atoms): 42 s on 8 vCPUs (AMD EPYC).", "RPBE single point of a molecule in VASP, after a rough start in RPBE (5 atoms): 24 s on 8 vCPUs (AMD EPYC).", "HSE06-D3(BJ) single point of a molecule in VASP, after a rough start in RPBE (5 atoms): 31 s on 8 vCPUs (AMD EPYC).", "r²SCAN+rVV10 force constants by finite differences in VASP, 4 runs (140 to 145 atoms): 5,703 to 8,788 s each on 32 vCPUs (AMD EPYC, Intel Xeon).", "r²SCAN+rVV10 force constants by finite differences in VASP (5 atoms): 965 s on 8 vCPUs (Intel Xeon)."]}